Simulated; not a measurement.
{"material": "amorphous Hf₀.₉Tb₀.₁O₁.₉₅ on monolayer WSe₂", "family": "amorphous insulators on monolayer channels", "design": {"channel": "WSe2", "host": "Hf", "guest": "Tb", "share": 0.1, "nitrogen": 0}, "what": "one cell of amorphous Hf₀.₉Tb₀.₁O₁.₉₅", "formula": "Hf32Tb4O70", "method": "Quenched from the melt with the learned potential PET-MAD, which also gave the vibrations, and relaxed with its cell in r²SCAN (our DFT code). The gap with vibrations is from one snapshot, so its difference from the gap at rest is noisy. A gap is at Γ. It passes over one filled level for every 20 anions, and up to as many empty ones that are spread over fewer than ten atoms. The optical permittivity is from r²SCAN in VASP.", "check_against_measurements": {"summary": "This method failed its check, against 20 barriers for holes by photoemission on MoS₂ and WS₂ of one or more layers. A change of insulator was 1.31 eV off (root mean square), where 0.5 was allowed and predicting no change gives 1.28. The values were 1.0 eV off, and the worst, one each of TiO₂ and ZnO, 2.5 eV. Three changes of channel on silica were 0.95 eV off, against 0.57. Six conduction edges by internal photoemission were from 0.4 eV too low to 1.4 eV too high. These figures are from before hydrogen was tethered to the anions in the melt. The channel's gap, which the barrier for electrons subtracts, is unchecked, as are the density, the permittivity and the bonds.", "properties": {}}, "known_limit": "Where our DFT code holds a lanthanide's 4f shell in the core, it uses pslibrary's PAW files with an added f projector. That projector was set by agreement with VASP, so a repeat in VASP isn't wholly independent.", "caveats": ["The learned potential treated Tb as Y. DFT has Tb with its 4f shell in the core, so the edges leave out any 4f levels.", "By our own rule, a cell is partly crystallised if its cations' strongest Bragg peak is over half a perfect crystal's. Glassy ones have 0.15 to 0.4 of it, and some lie between.", "The hybrid's gaps of these glasses can miss those of real films by about 2 eV either way. Silica's is 9.9 eV against a measured 8.9 (Afanas'ev and Stesmans, 2000)."], "quench_ps": 14.1, "partly_crystallised": false, "density_g_cm3": 8.946, "optical_permittivity_zz": 4.11, "gap_ev": {"r2scan": 4.622, "hse06": 5.683, "dielectric_dependent_pbe0": 6.378, "dielectric_dependent_pbe0_with_vibrations": 6.326}, "cations": {"Hf": {"anions_around": 6.25, "median_bond_angstrom": 2.09}, "Tb": {"anions_around": 7.0, "median_bond_angstrom": 2.341}}, "largest_force_left_ev_angstrom": 0.02, "structure_from_learned_potential": {"lattice_angstrom": [[11.159, 0.0, 0.0], [0.0, 11.159, 0.0], [0.0, 0.0, 11.159]], "sites_fractional": [["O", 0.3242, 0.618, 0.7699], ["O", 0.4967, 0.551, 0.3634], ["O", 0.5686, 0.3377, 0.083], ["O", 0.0814, 0.6386, 0.1604], ["O", 0.605, 0.6516, 0.1515], ["O", 0.7071, 0.4268, 0.2483], ["Hf", 0.7355, 0.2532, 0.0953], ["Hf", 0.2888, 0.9481, 0.1281], ["Hf", 0.7372, 0.7784, 0.1895], ["Hf", 0.6193, 0.007, 0.9596], ["Hf", 0.0367, 0.3693, 0.6579], ["Hf", 0.6602, 0.1178, 0.6074], ["Hf", 0.6961, 0.3329, 0.4156], ["O", 0.7349, 0.7055, 0.3614], ["O", 0.1421, 0.7541, 0.4971], ["O", 0.0965, 0.9787, 0.1136], ["Hf", 0.0117, 0.2506, 0.3178], ["O", 0.0727, 0.3527, 0.1803], ["O", 0.8792, 0.8412, 0.0925], ["Hf", 0.2108, 0.715, 0.8774], ["O", 0.5627, 0.2544, 0.3211], ["O", 0.5253, 0.6385, 0.8968], ["Tb", 0.3347, 0.4805, 0.5177], ["Hf", 0.1007, 0.7246, 0.3183], ["O", 0.1889, 0.1784, 0.3381], ["O", 0.9079, 0.3037, 0.7746], ["O", 0.6413, 0.9707, 0.4893], ["O", 0.759, 0.9471, 0.2704], ["O", 0.6416, 0.854, 0.0494], ["Tb", 0.0442, 0.3201, 0.9792], ["Tb", 0.2202, 0.4907, 0.1513], ["Hf", 0.5594, 0.3465, 0.7431], ["O", 0.8141, 0.3608, 0.983], ["Hf", 0.3658, 0.0128, 0.805], ["O", 0.9246, 0.515, 0.6785], ["O", 0.842, 0.6248, 0.169], ["O", 0.2186, 0.5573, 0.9617], ["O", 0.7446, 0.1595, 0.4297], ["Hf", 0.4899, 0.747, 0.0299], ["O", 0.4871, 0.8773, 0.875], ["O", 0.6724, 0.2026, 0.7716], ["O", 0.6505, 0.7476, 0.659], ["O", 0.0705, 0.002, 0.5789], ["Hf", 0.1979, 0.1397, 0.5304], ["O", 0.9809, 0.5125, 0.9482], ["O", 0.0098, 0.1371, 0.9165], ["O", 0.4971, 0.0517, 0.6608], ["Hf", 0.6295, 0.0705, 0.3162], ["O", 0.4583, 0.0565, 0.3725], ["O", 0.2822, 0.9769, 0.4934], ["Hf", 0.8335, 0.4762, 0.8383], ["O", 0.0557, 0.2553, 0.5225], ["O", 0.3769, 0.847, 0.662], ["Hf", 0.8342, 0.5465, 0.3326], ["O", 0.83, 0.6742, 0.8722], ["O", 0.935, 0.9433, 0.8185], ["O", 0.8833, 0.3674, 0.3809], ["O", 0.8835, 0.1848, 0.1826], ["O", 0.72, 0.5078, 0.4794], ["O", 0.2088, 0.9026, 0.803], ["Hf", 0.5358, 0.4829, 0.1967], ["O", 0.3583, 0.1167, 0.1604], ["O", 0.1095, 0.7238, 0.7207], ["O", 0.2551, 0.331, 0.0021], ["O", 0.7103, 0.9624, 0.8086], ["O", 0.4444, 0.8567, 0.1828], ["Hf", 0.3872, 0.7134, 0.2912], ["Hf", 0.615, 0.6557, 0.4957], ["Hf", 0.1872, 0.875, 0.6199], ["Hf", 0.0864, 0.9736, 0.9261], ["O", 0.3904, 0.3971, 0.6849], ["O", 0.9828, 0.607, 0.4092], ["Hf", 0.808, 0.8152, 0.7624], ["Tb", 0.8969, 0.9597, 0.4879], ["O", 0.3767, 0.3647, 0.2109], ["Hf", 0.4123, 0.2478, 0.0373], ["O", 0.2631, 0.114, 0.6964], ["Hf", 0.3003, 0.4402, 0.8398], ["O", 0.2407, 0.8294, 0.2674], ["O", 0.9743, 0.8518, 0.3196], ["O", 0.3281, 0.281, 0.4832], ["Hf", 0.0216, 0.6438, 0.5898], ["O", 0.8935, 0.7864, 0.6061], ["O", 0.1468, 0.3573, 0.7947], ["Hf", 0.3695, 0.2153, 0.3206], ["O", 0.0642, 0.7885, 0.9547], ["O", 0.6185, 0.1022, 0.1353], ["O", 0.4754, 0.1148, 0.9218], ["O", 0.7671, 0.1173, 0.9742], ["O", 0.8323, 0.0763, 0.6366], ["O", 0.4808, 0.5975, 0.5981], ["O", 0.4865, 0.7805, 0.4296], ["Hf", 0.485, 0.7103, 0.7425], ["O", 0.6045, 0.2916, 0.5688], ["O", 0.143, 0.4999, 0.5832], ["O", 0.4527, 0.3557, 0.8915], ["Hf", 0.9541, 0.6708, 0.0315], ["Hf", 0.8529, 0.1185, 0.8138], ["Hf", 0.4588, 0.94, 0.5178], ["O", 0.2606, 0.0384, 0.9619], ["O", 0.3072, 0.8011, 0.0081], ["O", 0.9755, 0.0766, 0.3539], ["O", 0.252, 0.5974, 0.3396], ["O", 0.3953, 0.6045, 0.1399], ["O", 0.6701, 0.4738, 0.7713], ["Hf", 0.9353, 0.9867, 0.2015]]}, "structure_after_r2scan": {"lattice_angstrom": [[11.419, 0.273, -0.077], [0.273, 10.787, 0.091], [-0.077, 0.091, 11.261]], "sites_fractional": [["O", 0.338, 0.6121, 0.7864], ["O", 0.4952, 0.5484, 0.3734], ["O", 0.5837, 0.3563, 0.0795], ["O", 0.0802, 0.6408, 0.1594], ["O", 0.6027, 0.6526, 0.1609], ["O", 0.7096, 0.4266, 0.2614], ["Hf", 0.7405, 0.2484, 0.0852], ["Hf", 0.2785, 0.9543, 0.1245], ["Hf", 0.7345, 0.7766, 0.1893], ["Hf", 0.6146, 0.0077, 0.9529], ["Hf", 0.0434, 0.3701, 0.6557], ["Hf", 0.6485, 0.1026, 0.6389], ["Hf", 0.7058, 0.3238, 0.4232], ["O", 0.7262, 0.7055, 0.3635], ["O", 0.1416, 0.7587, 0.4919], ["O", 0.0841, 0.9768, 0.1061], ["Hf", 0.0188, 0.2526, 0.3134], ["O", 0.0865, 0.3533, 0.1805], ["O", 0.873, 0.8385, 0.0901], ["Hf", 0.2117, 0.7131, 0.8763], ["O", 0.5653, 0.2585, 0.3322], ["O", 0.5368, 0.6329, 0.9076], ["Tb", 0.337, 0.4804, 0.5186], ["Hf", 0.0985, 0.726, 0.3159], ["O", 0.1951, 0.1745, 0.3366], ["O", 0.9039, 0.3088, 0.7484], ["O", 0.6329, 0.9832, 0.4953], ["O", 0.7522, 0.9536, 0.2575], ["O", 0.6333, 0.8556, 0.0513], ["Tb", 0.0664, 0.3183, 0.9835], ["Tb", 0.2285, 0.4928, 0.1494], ["Hf", 0.5577, 0.3667, 0.7368], ["O", 0.8103, 0.3282, 0.949], ["Hf", 0.3546, 0.0126, 0.8108], ["O", 0.9354, 0.5261, 0.68], ["O", 0.8435, 0.6194, 0.1727], ["O", 0.1993, 0.5489, 0.9564], ["O", 0.7624, 0.1481, 0.4121], ["Hf", 0.4871, 0.7459, 0.0331], ["O", 0.4829, 0.8714, 0.8732], ["O", 0.6574, 0.2086, 0.7922], ["O", 0.6435, 0.7504, 0.6539], ["O", 0.0772, 0.0084, 0.5782], ["Hf", 0.2037, 0.143, 0.5268], ["O", 0.9634, 0.4981, 0.96], ["O", 0.0037, 0.1461, 0.9129], ["O", 0.4849, 0.0464, 0.6703], ["Hf", 0.627, 0.0738, 0.3204], ["O", 0.4574, 0.0514, 0.3686], ["O", 0.2859, 0.975, 0.4924], ["Hf", 0.8373, 0.4771, 0.8282], ["O", 0.0602, 0.26, 0.515], ["O", 0.3764, 0.8364, 0.6627], ["Hf", 0.8356, 0.5461, 0.3399], ["O", 0.8339, 0.6809, 0.8659], ["O", 0.9214, 0.9508, 0.8246], ["O", 0.8895, 0.3645, 0.3821], ["O", 0.8898, 0.1932, 0.1751], ["O", 0.7285, 0.502, 0.488], ["O", 0.2023, 0.9049, 0.8001], ["Hf", 0.5422, 0.4801, 0.2081], ["O", 0.3532, 0.1195, 0.1555], ["O", 0.1216, 0.7201, 0.7143], ["O", 0.2725, 0.3279, 0.0027], ["O", 0.6912, 0.9665, 0.7936], ["O", 0.4336, 0.8585, 0.1816], ["Hf", 0.3828, 0.717, 0.293], ["Hf", 0.6124, 0.6479, 0.4998], ["Hf", 0.1942, 0.8715, 0.6179], ["Hf", 0.0772, 0.9731, 0.9216], ["O", 0.3812, 0.383, 0.6869], ["O", 0.9842, 0.608, 0.4091], ["Hf", 0.8101, 0.8255, 0.756], ["Tb", 0.9046, 0.9841, 0.4909], ["O", 0.3899, 0.3623, 0.2074], ["Hf", 0.4374, 0.2511, 0.0436], ["O", 0.2608, 0.1201, 0.6945], ["Hf", 0.3008, 0.4294, 0.8407], ["O", 0.233, 0.8329, 0.2642], ["O", 0.9648, 0.8512, 0.3166], ["O", 0.3278, 0.2819, 0.4771], ["Hf", 0.0254, 0.6507, 0.5848], ["O", 0.8963, 0.7979, 0.6045], ["O", 0.1454, 0.353, 0.7972], ["Hf", 0.3669, 0.2111, 0.3161], ["O", 0.0608, 0.7826, 0.9482], ["O", 0.6014, 0.1218, 0.1253], ["O", 0.4628, 0.1091, 0.925], ["O", 0.7704, 0.092, 0.9847], ["O", 0.8248, 0.0857, 0.6477], ["O", 0.4984, 0.5699, 0.6149], ["O", 0.4792, 0.7769, 0.4354], ["Hf", 0.4952, 0.7028, 0.7516], ["O", 0.6138, 0.2824, 0.5769], ["O", 0.1472, 0.4989, 0.5819], ["O", 0.4627, 0.3588, 0.8909], ["Hf", 0.9526, 0.6696, 0.0325], ["Hf", 0.8456, 0.1432, 0.8234], ["Hf", 0.4582, 0.9394, 0.5233], ["O", 0.2441, 0.0419, 0.9603], ["O", 0.3044, 0.8005, 0.0047], ["O", 0.988, 0.0753, 0.3421], ["O", 0.2536, 0.5954, 0.3371], ["O", 0.3974, 0.6065, 0.1434], ["O", 0.676, 0.4848, 0.7687], ["Hf", 0.9275, 0.9888, 0.1944]]}, "run_times": ["r²SCAN and HSE06 on the channel in our DFT code, 2 runs (3 to 12 atoms): 24 to 45 s each on 16 vCPUs (AMD EPYC, Intel Xeon).", "melt, quench and vibrations of the glass with PET-MAD, 6 runs (106 atoms): 984 to 2,112 s each on 4 vCPUs (AMD EPYC, Intel Xeon).", "r²SCAN relaxation of the glass in our DFT code, 6 runs (106 atoms): 110 to 734 s each on 16 vCPUs (AMD EPYC).", "levels of the glass in our DFT code, once with HSE06 and twice with dielectric-dependent PBE0, 6 runs (106 atoms): 487 to 1,004 s each on 16 vCPUs (AMD EPYC, Intel Xeon).", "melt and quench of the film with PET-MAD, 16 runs (130 atoms): 1,144 to 5,688 s each on 4 vCPUs (AMD EPYC, Intel Xeon).", "relaxation of the sheet on the film with PET-MAD and D3, 16 runs (166 atoms): 250 to 602 s each on 4 vCPUs (AMD EPYC, Intel Xeon).", "r²SCAN+rVV10 relaxation of the stack in our DFT code, 16 runs (166 atoms): 117 to 175 s each on 16 vCPUs (AMD EPYC, Intel Xeon)."]}